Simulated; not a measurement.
{"formula": "KOH", "space_group": "P2_1/c", "property": "dielectric response", "method": {"name": "r²SCAN perturbation theory, at 0 K", "program": "dft"}, "notes": ["Harmonic stretches of bonds to H lie several per cent above the real ones.", "Any group that turns in the real crystal, and would add to the static permittivity, is held here in one orientation.", "The indices and the reflectance, at normal incidence, hold well below the gap and above the vibrations, and the polarisability is by Clausius and Mossotti's relation. A single permittivity is a mean over directions, and the single index and the reflectance follow from the mean electronic permittivity. The principal indices are listed lowest first, and the birefringence is their spread.", "Tensors have x along a and y in the plane of a and b, and a Born tensor is that of the atom at its site's listed position, with a row for each direction of the field.", "The listed frequencies are harmonic, at Γ and transverse, with each degenerate set given once. Stability away from Γ wasn't calculated.", "The remaining notes are on the crystal's structure and ground state.", "The gap in r²SCAN is typically 20 to 30% too narrow, by our tests."], "values": {"static_permittivity": 7.77, "electronic_permittivity": 2.37, "ionic_permittivity": 5.4, "refractive_index": 1.54, "principal_refractive_indices": [1.53, 1.538, 1.546], "birefringence": 0.015, "reflectance_below_the_gap": 0.045, "electronic_polarisability_Å3_per_formula_unit": 3.04, "static_permittivity_tensor": [[7.59, 0, 0.01], [0, 7.85, 0], [0.01, 0, 7.86]], "electronic_permittivity_tensor": [[2.36, 0, 0.01], [0, 2.39, 0], [0.01, 0, 2.35]], "born_charges_e": [{"site": "K", "mean": 1.13, "tensor": [[1.14, 0.01, 0], [0, 1.11, -0.02], [0, -0.02, 1.14]]}, {"site": "O", "mean": -1.5, "tensor": [[-1.52, 0.07, -0.06], [0.05, -1.6, 0.02], [-0.06, 0.02, -1.39]]}, {"site": "H", "mean": 0.38, "tensor": [[0.38, -0.16, 0.05], [-0.2, 0.49, -0.07], [0.05, -0.06, 0.25]]}], "infrared_active_frequencies_cm-1": [94, 105, 157, 170, 172, 176, 221, 238, 243, 707, 794, 882, 1028, 3528, 3580], "permittivity_that_each_adds": [0.01, 0.08, 0.02, 1.74, 1.64, 1.71, 0.03, 0.05, 0.0, 0.06, 0.0, 0.04, 0.01, 0.01, 0.01], "other_optical_frequencies_cm-1": [66, 95, 112, 122, 127, 157, 161, 163, 177, 233, 244, 258, 708, 792, 917, 1007, 3527, 3576], "highest_polar_longitudinal_frequency_cm-1": 3596}, "measured": ["Measured on KOH (P21/m): refractive index 1.492 (at 589 nm, middle principal value).", "Measured on KOH (orthorhombic): refractive index 1.497 (at 589 nm, greatest principal value)."], "structure": {"cell": {"a": 5.607, "b": 3.966, "c": 7.843, "beta": 110.81}, "sites": [["K", "4e", 0.2202, 0.2486, 0.4307], ["O", "4e", 0.2889, 0.7309, 0.1992], ["H", "4e", 0.4319, 0.6128, 0.733]], "relaxed_in": "r²SCAN", "starting_structure": "a measured one, of the deuterated compound, from the Crystallography Open Database"}, "ground_state": {"method": "r²SCAN", "program": "dft", "energy_above_hull_meV_per_atom": 0, "magnetic_order": "none"}, "notes_on_the_results": {"notes": ["Of the 5.40 that the ions add to the mean permittivity, 1.74 comes from the vibration at 170 cm⁻¹ (kinetic energy 70% O and 28% K), 1.71 from that at 176 cm⁻¹ (68% O and 31% K) and 1.64 from that at 172 cm⁻¹ (69% O and 30% K). The polar vibrations' mean frequency, weighted by what each adds and taken over inverse squares, is 175 cm⁻¹.", "The lowest optical vibration's kinetic energy is 57% O and 43% K, and the highest one's 94% H.", "The structure's symmetry forbids piezoelectricity."], "on_the_method": {"known_error": "In our tests against measurements, in r²SCAN, electronic permittivities of main-group and closed-shell compounds were typically 4% too high (65 crystals), and static ones under 20 were 4% off (85, mostly measured at room temperature), but no tested crystal was molecular or hydrogen-bonded."}}, "run_times": {"this_property": ["r²SCAN DFPT Γ-point phonons, permittivity and Born charges with their ground state (12 atoms, 60 k-points, further k-points of its own for the field's response): 17 s on 16 vCPUs (AMD EPYC)."]}}